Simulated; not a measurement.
{"material": "amorphous SiO₂/largely crystalline HfO₂ with an oxide layer of 75% Yb and 25% Sr", "family": "dipole layers between amorphous silica and largely crystalline hafnia", "design": {"dopant": "Yb", "codopant": "Sr", "share": 25}, "added_cations_1e14_per_cm2": {"Sr": 1.81, "Yb": 5.44}, "method": "Learned potentials made this structure. NEP89 quenched the two films, and PET-MAD relaxed them, and then, with every mass set to 25 u, melted the middle of the stack at 5000 K, held it at 3200 K for 4.5 ps, cooled it to 1400 K in 9 ps and then to 100 K, and relaxed it. r²SCAN in VASP at 420 eV (PAW, Γ point, dipole correction) then relaxed it for up to 12 steps, towards 0.12 eV/Å. Atoms tagged 0 stayed where the potentials put them, and those tagged 2 moved as one body. A threshold shift is the vacuum step of a blank, which is the same stack with a layer of HfO₂, less this stack's. The learned potential is poor for open 4f shells, so it melted Lu in place of Yb, and only the DFT relaxation tells the two apart. There Yb is trivalent, with its 4f electrons held in the core, so their levels are left out of the gap. Our DFT code has no PAW file of Eu, Gd or Yb with 4f in the core, so VASP calculated these cells. The undoped ones are our DFT code's.", "check_against_measurements": "This method missed its check: for six elements, differences between mean shifts were 0.32 V off, where 0.25 was allowed and predicting no change gives 0.44. That supports a large change's direction, and not its size. The other quantities are unchecked. Measured with Sr alone, in other stacks: the most negative of five caps of unknown dose (Kirsch et al., Applied Physics Letters, 2008), whose shifts were 0.25 to 0.6 V in size (Sivasubramani et al., VLSI Symposium 2007). No measured shift was compared for Yb.", "limits": "There is no silicon channel, gate metal or fixed charge, and the layer was put at the interface by hand. The potentials have no explicit long-range electrostatics. PET-MAD's energies favour large dipoles more than r²SCAN's do, so it probably exaggerates differences between layers. The slab's free faces can set its gap. The melt's height is fixed by an assumed volume for each oxide, which the added thickness mostly repeats.", "note": "This is one small glass. Its step scatters from glass to glass by 0.6 to 1.2 V, depending on the layer, so only the mean of many is a prediction. A state's shares are of its weight inside VASP's PAW spheres, and another division would give other shares.", "zero_of_the_shifts": "The blank only adds HfO₂ to HfO₂, which should shift nothing, yet its vacuum step lies 0.26 ± 0.05 V from that of the stack with no layer, for an unknown cause. So the zero of these shifts is unsure by about that much, and those from the blank were mostly more negative than the measured ones.", "threshold_shift_of_all_cells_V": {"mean": -0.468, "standard_error": 0.078, "cells": 127, "mean_from_the_stack_with_no_layer": -0.205}, "r2SCAN": {"vacuum_step_hafnia_less_silica_eV": -1.416, "slab_gap_eV": 3.81, "highest_filled_state_shares": {"Si": 0.02, "O": 0.97, "Hf": 0.01, "Yb": 0.0, "Sr": 0.01}, "lowest_empty_state_shares": {"Si": 0.0, "O": 0.15, "Hf": 0.85, "Yb": 0.0, "Sr": 0.0}, "threshold_shift_V": -0.092, "largest_force_left_eV_per_angstrom": 0.094, "dopants": {"Sr": {"effective_coordination_number": 4.64, "oxygen_bond_angstrom": 2.512, "share_of_its_oxygens_on_Si": 0.67, "share_of_its_oxygens_on_Hf": 0.44}, "Yb": {"effective_coordination_number": 5.29, "oxygen_bond_angstrom": 2.198, "share_of_its_oxygens_on_Si": 0.5, "share_of_its_oxygens_on_Hf": 0.61}}, "Si_O_Si_bridges": 39, "oxygens_on_one_Si": 18, "O_O_bonds": 0}, "structure_from_the_learned_potentials": {"cell_angstrom": [10.5, 10.5, 29.0], "elements": "Si O O O O O O Si O Si O O Si O Si Si O O O O O O O Si O Si Si Si O Si O O Si O Si O O O Si Si O O O O O O Si Si O O O O O O Si Si O O O O O Si Si O O O O Si O Si O Si O Hf Hf O Hf Hf Hf O O Hf Hf O O Hf Hf O Hf O O O O O O O Hf O Hf Hf O O O Hf O O O O O O Hf O O Hf O O O Hf O O O Hf O O O Hf O Hf O O O O O O O Hf Hf O Hf Hf O O O O Yb Yb Yb O Sr Sr O O Yb O O O O Yb O O O O Yb", "tags": "0001010101010001011001101010100111000001011010011110001100101100101111101222212122212212112121222111122122112211111112222221122111212121122121111111111111111111111", "positions_angstrom": [[4.192, 7.309, 6.206], [10.113, 2.678, 6.882], [5.676, 0.878, 5.084], [3.643, 3.455, 10.079], [7.445, 2.252, 6.589], [10.203, 6.215, 10.571], [2.158, 2.069, 6.36], [5.912, 9.611, 11.165], [2.629, 6.923, 5.978], [0.571, 0.534, 14.385], [1.363, 6.406, 8.306], [1.371, 8.21, 10.377], [7.486, 5.762, 8.54], [6.693, 7.176, 8.427], [5.198, 10.013, 5.903], [8.37, 0.299, 9.699], [8.448, 8.192, 6.339], [7.728, 5.287, 10.03], [6.606, 7.256, 14.488], [10.499, 6.681, 5.938], [5.989, 3.708, 5.216], [1.979, 1.102, 14.811], [8.151, 6.413, 12.314], [3.377, 1.341, 7.156], [7.018, 1.243, 13.244], [1.363, 6.176, 6.678], [5.41, 1.049, 13.281], [5.959, 2.256, 5.966], [4.905, 0.019, 12.056], [1.162, 3.162, 7.042], [6.44, 9.789, 6.924], [4.393, 4.905, 12.108], [1.158, 6.666, 9.93], [9.536, 0.093, 10.812], [8.837, 1.728, 7.186], [5.156, 6.067, 5.846], [8.263, 9.516, 8.742], [6.666, 4.734, 7.586], [5.213, 7.354, 9.044], [9.337, 0.016, 16.78], [4.788, 8.552, 5.3], [2.282, 5.71, 10.672], [4.727, 5.985, 9.766], [4.737, 2.256, 7.066], [6.986, 0.212, 10.566], [1.644, 3.34, 8.597], [6.424, 5.077, 5.992], [8.891, 5.413, 11.185], [3.881, 2.976, 16.437], [4.639, 2.449, 13.08], [7.94, 4.697, 16.35], [8.926, 6.031, 7.856], [8.643, 1.626, 8.794], [3.774, 10.405, 6.572], [3.034, 4.301, 15.905], [4.496, 4.022, 13.47], [4.245, 7.67, 7.803], [7.83, 5.786, 5.491], [5.221, 8.638, 10.077], [1.404, 4.589, 6.355], [8.768, 8.59, 13.684], [7.558, 7.615, 13.2], [8.938, 6.659, 6.346], [8.978, 0.225, 6.574], [9.807, 1.455, 13.952], [2.813, 1.052, 8.653], [9.165, 4.021, 11.824], [2.466, 2.387, 9.641], [1.766, 1.646, 10.852], [3.741, 4.994, 10.629], [5.798, 4.46, 14.354], [8.029, 9.513, 7.132], [6.169, 7.329, 17.203], [9.584, 1.474, 23.49], [4.336, 9.308, 22.389], [0.838, 7.869, 23.913], [6.085, 1.472, 23.49], [1.064, 3.197, 18.522], [9.584, 6.724, 23.489], [4.112, 9.531, 20.172], [2.586, 8.191, 22.096], [7.834, 9.31, 22.392], [2.586, 6.72, 23.486], [4.311, 1.561, 20.004], [0.832, 5.428, 23.855], [0.835, 4.057, 22.387], [9.535, 5.638, 19.762], [7.83, 5.43, 23.862], [2.477, 0.382, 19.777], [2.678, 7.115, 18.221], [7.836, 2.623, 23.916], [6.025, 9.578, 18.432], [6.086, 2.943, 22.1], [4.192, 9.25, 16.514], [7.837, 7.872, 23.916], [4.335, 7.869, 23.915], [7.834, 4.06, 22.39], [2.715, 4.332, 18.556], [6.076, 5.577, 16.106], [6.134, 0.548, 19.756], [4.573, 6.861, 19.763], [2.586, 2.94, 22.095], [4.333, 2.62, 23.914], [10.135, 5.507, 16.416], [7.83, 0.181, 23.864], [9.573, 0.221, 21.905], [2.605, 1.755, 18.151], [5.921, 4.535, 18.071], [0.838, 2.619, 23.914], [2.581, 0.216, 21.904], [2.702, 5.844, 19.822], [1.418, 4.266, 16.421], [4.039, 5.535, 16.264], [4.221, 8.473, 18.382], [9.325, 1.513, 17.404], [6.769, 8.714, 12.224], [7.935, 1.572, 19.782], [0.836, 9.307, 22.388], [9.584, 8.195, 22.101], [6.081, 0.22, 21.904], [0.832, 0.178, 23.857], [4.335, 4.058, 22.387], [2.582, 5.466, 21.903], [0.67, 1.636, 19.761], [5.989, 1.862, 18.101], [6.086, 6.721, 23.489], [6.079, 5.469, 21.903], [4.369, 3.015, 18.56], [0.797, 9.593, 20.283], [0.715, 7.249, 16.304], [4.336, 0.178, 23.86], [10.496, 10.179, 15.696], [6.086, 8.194, 22.101], [2.347, 9.628, 18.177], [9.573, 5.47, 21.904], [9.565, 0.371, 19.849], [0.888, 8.057, 18.161], [9.585, 2.945, 22.101], [2.586, 1.471, 23.487], [6.129, 5.59, 19.83], [4.335, 5.427, 23.859], [3.079, 4.237, 14.264], [7.86, 4.276, 20.132], [0.819, 4.304, 20.249], [3.432, 0.777, 16.183], [8.679, 0.056, 12.82], [6.071, 9.084, 15.681], [4.46, 4.296, 20.288], [0.439, 7.461, 13.833], [8.353, 3.591, 13.918], [9.766, 9.593, 18.132], [7.923, 9.565, 20.244], [7.809, 8.322, 18.416], [5.064, 0.349, 14.707], [9.818, 4.219, 18.183], [9.877, 5.503, 14.551], [0.685, 9.965, 13.106], [7.808, 3.095, 18.147], [7.923, 9.828, 16.414], [7.744, 6.79, 19.883], [0.802, 6.801, 19.81], [9.476, 6.839, 18.03], [1.132, 10.194, 11.045]]}, "structure_after_r2SCAN": {"cell_angstrom": [10.5, 10.5, 29.0], "elements": "Si O O O O O O Si O Si O O Si O Si Si O O O O O O O Si O Si Si Si O Si O O Si O Si O O O Si Si O O O O O O Si Si O O O O O O Si Si O O O O O Si Si O O O O Si O Si O Si O Hf Hf O Hf Hf Hf O O Hf Hf O O Hf Hf O Hf O O O O O O O Hf O Hf Hf O O O Hf O O O O O O Hf O O Hf O O O Hf O O O Hf O O O Hf O Hf O O O O O O O Hf Hf O Hf Hf O O O O Yb Yb Yb O Sr Sr O O Yb O O O O Yb O O O O Yb", "tags": "0001010101010001011001101010100111000001011010011110001100101100101111101222212122212212112121222111122122112211111112222221122111212121122121111111111111111111111", "positions_angstrom": [[4.192, 7.309, 6.206], [10.113, 2.678, 6.882], [5.676, 0.878, 5.084], [3.71, 3.434, 10.004], [7.445, 2.252, 6.589], [10.247, 6.155, 10.533], [2.158, 2.069, 6.36], [6.046, 9.512, 11.192], [2.629, 6.923, 5.978], [0.82, 0.449, 14.236], [1.363, 6.406, 8.306], [1.449, 8.136, 10.392], [7.486, 5.762, 8.54], [6.693, 7.176, 8.427], [5.198, 10.013, 5.903], [8.433, 0.29, 9.704], [8.448, 8.192, 6.339], [7.748, 5.254, 10.012], [6.822, 7.158, 14.455], [10.499, 6.681, 5.938], [5.989, 3.708, 5.216], [2.237, 1.009, 14.649], [8.244, 6.18, 12.323], [3.377, 1.341, 7.156], [7.232, 1.073, 13.285], [1.363, 6.176, 6.678], [5.618, 0.95, 13.312], [5.959, 2.256, 5.966], [5.068, -0.135, 12.159], [1.162, 3.162, 7.042], [6.44, 9.789, 6.924], [4.518, 4.837, 12.039], [1.205, 6.602, 9.93], [9.664, 0.052, 10.737], [8.837, 1.728, 7.186], [5.156, 6.067, 5.846], [8.263, 9.516, 8.742], [6.666, 4.734, 7.586], [5.213, 7.354, 9.044], [9.633, -0.147, 16.598], [4.788, 8.552, 5.3], [2.33, 5.644, 10.667], [4.746, 5.976, 9.738], [4.737, 2.256, 7.066], [7.093, 0.16, 10.629], [1.644, 3.34, 8.597], [6.424, 5.077, 5.992], [8.97, 5.281, 11.11], [4.091, 2.752, 16.304], [4.903, 2.351, 12.967], [8.181, 4.57, 16.195], [8.926, 6.031, 7.856], [8.643, 1.626, 8.794], [3.774, 10.405, 6.572], [3.268, 4.098, 15.799], [4.701, 3.914, 13.362], [4.245, 7.67, 7.803], [7.83, 5.786, 5.491], [5.257, 8.63, 10.087], [1.404, 4.589, 6.355], [9.008, 8.413, 13.534], [7.75, 7.463, 13.137], [8.938, 6.659, 6.346], [8.978, 0.225, 6.574], [10.014, 1.341, 13.889], [2.813, 1.052, 8.653], [9.297, 3.851, 11.636], [2.487, 2.405, 9.638], [1.818, 1.684, 10.874], [3.803, 4.954, 10.595], [6.012, 4.37, 14.222], [8.029, 9.513, 7.132], [6.372, 7.133, 17.128], [9.836, 1.218, 23.261], [4.588, 9.051, 22.16], [1.089, 7.612, 23.684], [6.337, 1.216, 23.262], [1.282, 2.977, 18.35], [9.836, 6.467, 23.26], [4.389, 9.276, 19.952], [2.838, 7.935, 21.868], [8.086, 9.054, 22.163], [2.837, 6.464, 23.257], [4.569, 1.303, 19.789], [1.084, 5.172, 23.627], [1.087, 3.801, 22.158], [9.771, 5.423, 19.57], [8.082, 5.174, 23.633], [2.743, 0.152, 19.578], [2.898, 6.935, 18.089], [8.088, 2.366, 23.687], [6.253, 9.433, 18.105], [6.337, 2.687, 21.872], [4.352, 8.915, 16.281], [8.088, 7.615, 23.688], [4.586, 7.612, 23.686], [8.085, 3.804, 22.161], [2.947, 4.099, 18.392], [6.304, 5.417, 15.979], [6.393, 0.322, 19.522], [4.814, 6.606, 19.554], [2.837, 2.684, 21.866], [4.585, 2.363, 23.686], [10.404, 5.353, 16.254], [8.082, -0.075, 23.636], [9.825, -0.035, 21.676], [2.835, 1.552, 18.007], [6.175, 4.307, 17.876], [1.089, 2.363, 23.685], [2.832, -0.04, 21.675], [2.948, 5.616, 19.627], [1.648, 4.078, 16.291], [4.28, 5.327, 16.176], [4.485, 8.207, 18.167], [9.628, 1.364, 17.194], [6.945, 8.543, 12.147], [8.204, 1.337, 19.551], [1.087, 9.051, 22.159], [9.836, 7.939, 21.872], [6.332, -0.036, 21.676], [1.084, -0.078, 23.628], [4.587, 3.802, 22.159], [2.833, 5.21, 21.674], [0.914, 1.386, 19.569], [6.255, 1.672, 17.938], [6.337, 6.464, 23.26], [6.331, 5.213, 21.674], [4.618, 2.792, 18.374], [1.057, 9.32, 20.054], [0.97, 7.082, 16.184], [4.587, -0.079, 23.631], [10.821, 10.021, 15.538], [6.338, 7.937, 21.872], [2.612, 9.456, 17.962], [9.824, 5.214, 21.675], [9.818, 0.163, 19.656], [1.134, 7.872, 18.057], [9.836, 2.688, 21.872], [2.837, 1.215, 23.259], [6.374, 5.361, 19.623], [4.586, 5.17, 23.63], [3.289, 4.073, 14.165], [8.101, 4.044, 19.924], [1.045, 4.048, 20.059], [3.549, 0.493, 16.121], [8.882, -0.09, 12.774], [6.294, 8.999, 15.619], [4.731, 4.047, 20.08], [0.741, 7.38, 13.718], [8.585, 3.48, 13.79], [10.022, 9.419, 17.948], [8.145, 9.342, 20.018], [8.068, 8.108, 18.229], [5.266, 0.302, 14.76], [10.064, 4.044, 18.002], [10.158, 5.381, 14.4], [0.879, 9.894, 12.952], [8.067, 2.907, 17.948], [8.232, 9.671, 16.203], [7.978, 6.557, 19.682], [1.044, 6.54, 19.64], [9.734, 6.678, 17.886], [1.274, 10.179, 10.901]]}, "run_times": ["melt and quench of 2 cells with the learned potential PET-MAD, 64 runs (163 atoms): 2,283 to 5,986 s each on 4 vCPUs (AMD EPYC, Intel Xeon).", "r²SCAN relaxation in VASP, 127 runs (163 atoms): 1,312 to 5,011 s each on 16 vCPUs (AMD EPYC, Intel Xeon).", "HSE06 single point in VASP, 4 runs (163 atoms): 970 to 1,998 s each on 16 vCPUs (AMD EPYC)."]}